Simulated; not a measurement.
{"property": "capture of carriers at a defect's level", "host": "monoclinic ZrO₂", "formula": "ZrO2", "space_group": "P2_1/c", "defect": "Ru on a site of Zr", "symbol": "Ru_Zr", "level": "(+2/+1)", "series": ["Capture at the levels of Ru_Zr in monoclinic ZrO₂", "Capture at the (+2/+1) level of Ru_Zr in monoclinic ZrO₂, alone and with a neighbouring defect", "Capture at the (+2/+1) level of defects on a site of Zr in monoclinic ZrO₂", "Capture at the (+2/+1) level of Ru on a cation's site, in several hosts"], "method": "Every value is calculated by DFT, and not measured, in our plane-wave PAW DFT code. Each is under its method's name: the screened hybrid HSE06; DD-r²SCAN, which is r²SCAN with a share of 1/ε∞ = 0.206 of unscreened exact exchange; the middle-range hybrid HISS; or plain r²SCAN, whose gap is too narrow. The cell has 144 sites, on r²SCAN's lattice, with one mean-value k-point and smooth cutoffs centred on 510 eV (HSE06 and HISS) and 540 eV (DD-r²SCAN and r²SCAN). Each charge's start came from a search of many sites, shapes and spins in r²SCAN and HSE06. HSE06 relaxed those starts. To find two states that a downhill path joins, one charge's structure is then given the other charge and relaxed. Each method relaxed both states at those spins, and followed each along the line through the minima, with closed shells kept unpolarised. Lower electronic states were searched for at both minima's structures, and not at the other points. The points take a looser SCF tolerance than the default, which moved a test's energy by under 0.2 meV. Where the carrier leaves its orbital on the defect, the difference of the two curves is extended as a straight line. Levels have Kumagai and Oba's correction (Phys. Rev. B 89, 195205), and count from that method's own band edges. The ions beyond the cell are added, as a second vibration that a point charge displaces, to the relaxation energies, Huang–Rhys factors, light, barriers and cross-sections. Cross-sections follow Alkauskas, Yan and Van de Walle (Phys. Rev. B 90, 075202), on each method's anharmonic curves. All take HSE06's electron–phonon coupling with the bands within 26 meV of the edge, uncorrected for the cell's charge, and a point charge's Sommerfeld factor at HSE06's harmonic mean mass. That analysis is by our own code. There is no spin–orbit coupling, dispersion term, vibrational entropy or narrowing of the gap by vibrations.", "lab_check": {"result": "This kind missed most of the marks that were set before it was compared with measurements. Only its levels passed. The figures are HSE06's, mostly for Si, Ge and GaN, and no gate oxide or silicon nitride was checked.", "levels": "Passed in HSE06 and DD-r²SCAN, and missed in the other two. 55 of 57 were found, and missed by 0.13 eV on average (10% of the gap), and by up to 0.67. DD-r²SCAN's missed by 0.13, HISS's by 0.18 and r²SCAN's by 0.28. Differences within a host missed by 0.14 eV, which is 90% of their mean size, though those over 0.2 eV had the right sign in 93% of pairs. The only three in oxides (Ga₂O₃ and ZnO) were all about 0.4 eV too shallow (34 to 71% of their depth). HSE06's gaps of GaN and AlN are 8% too narrow, and the other hybrids' 5 to 16% too wide. Oxides' gaps may be further off.", "relaxation_energies": "Missed. 20 were too large by 0.17 eV on average (53% of the measured mean), as an offset and not a factor, and the other hybrids' were larger still. In GaN about 0.07 eV of that comes from how the measured ones are defined. Changes within a host were good to 28%, and those over 0.1 eV had the right sign in 96% of pairs. Ten phonon energies were 37% too low, largely as they leave out the ions beyond the cell.", "light": "Missed. All 16 energies were too low, by 0.45 eV on average (17%; DD-r²SCAN's missed by 12% and HISS's by 11%) and by up to 1.3 in ZnO, though changes over 0.2 eV within a host all had the right sign. Ten widths in GaN were within 11% on average, but their order was unreliable.", "cross_sections": "Missed badly. 30 of 44 got a value. The 16 that release under three times their relaxation energy were off by a median factor of 10, and by up to 10⁵. The other 14 were off by a median factor of about 6,000, and by up to 10¹⁰ or more, nearly all too low, as were all 7 at attractive centres.", "barriers": "Missed. The cross-sections' own had a value for only 11, which missed by 0.02 eV on average, or as much as their size. Of the 16 classical barriers on the curves, 8 were under 0.1 eV, and the rest were 0.12 to 2.3 eV. So a high barrier or a small cross-section here doesn't show that the real capture is slow."}, "known_error": "A random sample, of 69 levels of 25 defects, was repeated in HSE06 in a cell about twice as large, at one k-point. In gaps over 2 eV the levels moved by 0.3% of the gap on average, the relaxation energies by 1.5% of their mean and the barriers by 5% of theirs. In narrower gaps those were 1.3%, 7% and 27%, the last mostly in a few cases. Cross-sections typically moved under twofold, but at worst by over 10⁵ (in Ge). By the later, fuller set of those repeats, about one in nine distances between the minima, and one in seven Huang–Rhys factors, moved by 10% or more. Searching 26 crossings in all coordinates changed their barriers by about 20% of their mean, and lowered 5 by over 0.1 eV. In a small cell, VASP's HSE06 repeated 172 sums of the two relaxation energies to 0.3% of their mean in the wider gaps, and to 0.5% in the narrower. In one more it ended in another electronic state, and was 55% higher. A barrier that rests on an extended curve is rough. Searching 47 defects again, with three times the random moves, found a state that was over 0.1 eV lower at 5 of their 154 stable charges (3%), all in oxides.", "definitions": "Q is the mass-weighted distance along the straight line from the higher charge's minimum (x = 0) to the lower's (x = 1). A charge's relaxation energy is its energy at the other's structure above its own minimum. Its phonon energy is from the cell's curvature along Q about that minimum, and its Huang–Rhys factor counts the phonons in its relaxation. A barrier on the curves is the least classical energy at which the two states meet, with the carrier at its band's edge. Tunnelling or a crossing off the line can make a real activation energy far lower, and a repulsive centre's field adds to it. Marcus's is (released − λ)²/4λ, for the mean relaxation energy λ, where the two are within twofold. A capture is inverted if it releases more than the final charge's relaxation energy. Light's energies are vertical ones, between the level and that band's edge. They're given where they lie in the gap and both charges keep the carrier on the defect, and don't show that it glows. A width is at half height, for a Gaussian. It takes one vibration along the line for all those in the cell, and so is narrower than they would give wherever soft and stiff ones both take part. A cross-section is for direct capture by many phonons alone, into one final structure, and is the coefficient over √(3kT/m), with the density-of-states mass. It leaves out capture through excited or hydrogen-like states, other vibrations, Auger capture and light, so a real one can be far larger. The carrier is taken to be in its band, though many oxides trap holes by themselves. A host's atom between the sites, with an empty site beside it, has sometimes just swung aside by about 1 Å, with its bonds whole. A small v is a vacancy.", "notes_with_values_in_HSE06_unless_they_name_another_method": ["In this host HSE06 traps a hole with no defect, about 0.18 eV from its band's edge. So a defect binds one only by as much as its level is deeper than that.", "Some of these results are doubtful; see the notes after them."], "band_gap_eV": {"HSE06": 5.29, "DD-r²SCAN": 6.01, "HISS": 6.14, "r²SCAN": 4.15}, "level_above_valence_band_eV": {"HSE06": 0.51, "DD-r²SCAN": 0.68, "HISS": 0.58, "r²SCAN": 0.17}, "distance_between_the_minima_u½Å": {"HSE06": 4.1, "DD-r²SCAN": 4.04, "HISS": 4.18, "r²SCAN": 3.68}, "longest_move_of_an_atom_Å": {"HSE06": 0.48, "DD-r²SCAN": 0.47, "HISS": 0.5, "r²SCAN": 0.42}, "part_of_each_relaxation_energy_from_ions_beyond_the_cell_eV": 0.27, "states": [{"charge": 2, "net_spin_μB": 2, "structure_in_HSE06": "One Ru lies on a 7-fold site of Zr, with 7 O at 1.84 to 2.16 Å.", "relaxation_is_a_rough_one_from_an_extended_curve_in": "HSE06, DD-r²SCAN and r²SCAN", "relaxation_energy_eV": {"HSE06": 1.05, "DD-r²SCAN": 1.11, "HISS": 0.99, "r²SCAN": 1.1}, "phonon_energy_meV": {"HSE06": 34, "DD-r²SCAN": 34, "HISS": 36, "r²SCAN": 31}, "Huang_Rhys_factor": {"HSE06": 27.0, "DD-r²SCAN": 28.0, "HISS": 23.0, "r²SCAN": 30.0}}, {"charge": 1, "net_spin_μB": 3, "structure_in_HSE06": "One Ru lies on a 7-fold site of Zr, with 6 O at 1.87 to 2.06 Å.", "relaxation_energy_eV": {"HSE06": 1.56, "DD-r²SCAN": 1.57, "HISS": 1.74, "r²SCAN": 1.3}, "phonon_energy_meV": {"HSE06": 26, "DD-r²SCAN": 26, "HISS": 27, "r²SCAN": 24}, "Huang_Rhys_factor": {"HSE06": 53.0, "DD-r²SCAN": 53.0, "HISS": 57.0, "r²SCAN": 45.0}}], "electron_capture": {"reaction": "Ru_Zr(+2) + e⁻ → Ru_Zr(+1)", "centre": "attractive", "energy_released_eV": {"HSE06": 4.78, "DD-r²SCAN": 5.33, "HISS": 5.56, "r²SCAN": 3.99}, "barrier_rests_on_an_extended_curve_in": "HSE06, DD-r²SCAN and HISS", "barrier_on_the_curves_eV": {"HSE06": "over 2.5", "DD-r²SCAN": "over 2.5", "HISS": "over 2.5", "r²SCAN": "not found, as too few points count"}, "Marcus's_barrier_eV": {"HSE06": 2.31, "DD-r²SCAN": "over 2.5", "HISS": "over 2.5", "r²SCAN": 1.62}, "emitted_light_eV": {"HSE06": 3.22, "DD-r²SCAN": 3.76, "HISS": 3.82, "r²SCAN": 2.69}, "its_width_at_0_K_eV": {"HSE06": 0.56, "DD-r²SCAN": 0.57, "HISS": 0.59, "r²SCAN": 0.53}, "doubts_on_the_cross_section": "In HSE06 the capture releases over three times its relaxation energy, where one vibration gives far too little, and other routes usually take over. An attractive centre often captures much faster through its hydrogen-like states.", "direct_multiphonon_cross_section_at_300_K_cm²": {"HSE06": "under 1e-24", "DD-r²SCAN": "under 1e-24", "HISS": "under 1e-24"}, "in_HSE06": {"coupling_eV_per_u½Å": 0.028, "coupling_taken_at": "Ru_Zr(+2)", "Sommerfeld_factor_at_300_K": 19.0}}, "hole_capture": {"reaction": "Ru_Zr(+1) + h⁺ → Ru_Zr(+2)", "centre": "repulsive", "energy_released_eV": {"HSE06": 0.51, "DD-r²SCAN": 0.68, "HISS": 0.58, "r²SCAN": 0.17}, "barrier_rests_on_an_extended_curve_in": "DD-r²SCAN and r²SCAN", "barrier_on_the_curves_eV": {"DD-r²SCAN": 0.06, "HISS": 0.09}, "Marcus's_barrier_eV": {"HSE06": 0.12, "DD-r²SCAN": 0.08, "HISS": 0.11, "r²SCAN": 0.22}, "absorbed_light_that_frees_the_carrier_eV": {"HSE06": 2.07, "DD-r²SCAN": 2.25, "HISS": 2.32, "r²SCAN": 1.46}, "direct_multiphonon_cross_section_at_300_K_cm²": {"HSE06": 8.2e-20, "DD-r²SCAN": 9.3e-19, "HISS": 5.5e-19, "r²SCAN": 1.1e-21}, "its_range_among_the_hybrids_in_decades": 1.1, "in_HSE06": {"coupling_eV_per_u½Å": 0.0058, "coupling_taken_at": "Ru_Zr(+2)", "Sommerfeld_factor_at_300_K": 0.0033, "coefficient_at_300_K_cm³_per_s": 5.2e-13, "cross_section_cm²": {"150 K": 1.5e-21, "450 K": 5.1e-19}, "its_activation_energy_near_300_K_eV": 0.13}}, "agreement_between_methods": {"the_level_lies": {"in the gap's lower half": "HSE06, DD-r²SCAN, HISS and r²SCAN"}, "the_lower_barrier_on_the_curves_is": {"the hole's": "HSE06, DD-r²SCAN and HISS"}, "the_electron's_capture_is": {"inverted": "HSE06, DD-r²SCAN, HISS and r²SCAN"}, "the_hole's_capture_is": {"not inverted": "HSE06, DD-r²SCAN, HISS and r²SCAN"}, "range_of_λ_among_the_hybrids_as_percent_of_its_mean": 4}, "atoms_in_HSE06": {"orbital_that_takes_the_carrier": "By Löwdin's projections at x = 0.4 and one k-point, which can make like atoms differ, it has 39% on Ru1 (mostly d), 22% on O6 (mostly p), 10% on O4 (mostly p) and 10% on O1 (mostly p), and 1% on the half of the atoms that is furthest from the defect.", "bonds_and_near_distances_that_change_most_Å_from_+2_to_+1": ["O6–Ru1 2.116 → 2.847", "Zr2–O6 2.320 → 2.144", "O6–Zr1 2.217 → 2.056", "Zr3–O6 2.227 → 2.073", "Zr4–O1 2.297 → 2.147", "Zr5–O5 2.398 → 2.519"], "columns": "atom | place at x = 0, in Å from the defect's middle | move to x = 1, in Å | moments at x = 0 and 1, in μB | Bader charges likewise", "nearest_atoms": ["Ru1 | 0.00 0.00 0.00 | -0.11 -0.12 -0.20 | 1.35 2.10 | 2.30 2.23", "O1 | -1.50 -1.05 -0.22 | -0.17 -0.10 -0.08 | 0.19 0.20 | -1.01 -1.12", "O2 | -1.13 1.35 0.72 | 0.09 -0.07 -0.02 | 0.21 0.21 | -1.07 -1.13", "O3 | -0.72 0.65 -1.74 | -0.05 -0.04 -0.12 | 0.04 0.09 | -1.15 -1.17", "O4 | 1.47 1.05 -0.88 | -0.01 -0.02 0.03 | 0.05 0.08 | -1.18 -1.27", "O5 | 0.61 -1.39 1.35 | 0.03 0.12 -0.05 | 0.08 0.10 | -1.19 -1.26", "O6 | 1.07 0.96 1.55 | 0.22 0.27 0.33 | -0.04 0.01 | -1.19 -1.33", "O7 | 1.04 -1.49 -1.16 | -0.04 -0.04 -0.06 | 0.02 0.04 | -1.27 -1.29", "Zr1 | -0.43 2.15 2.66 | 0.06 -0.03 0.02 | 0.01 0.01 | 2.74 2.73", "Zr2 | 2.27 2.62 0.45 | -0.04 -0.05 0.05 | 0.00 0.01 | 2.73 2.75", "Zr3 | 1.81 -0.47 3.08 | 0.00 0.08 -0.02 | 0.00 0.01 | 2.74 2.73", "Zr4 | -2.94 -2.68 0.51 | -0.01 0.01 -0.02 | 0.01 0.01 | 2.74 2.74", "Zr5 | -0.47 -3.08 2.66 | 0.00 0.01 0.01 | 0.00 0.00 | 2.73 2.72"]}, "curves_in_HSE06": {"columns": "x | Q in u½Å | the cell's energy in eV above its own minimum, of Ru_Zr(+2) | of Ru_Zr(+1). Brackets mark a point that the curve leaves out, as one charge's electrons are changing their state there or before it, and a dash one that wasn't obtained.", "points": ["-0.72 | -2.97 | 2.692 | –", "-0.59 | -2.42 | 1.475 | –", "-0.43 | -1.77 | 0.645 | (3.045)", "-0.30 | -1.21 | 0.260 | 2.415", "0.00 | 0.00 | 0.000 | 1.292", "0.20 | 0.82 | 0.072 | 0.789", "0.40 | 1.64 | 0.232 | 0.438", "0.60 | 2.46 | 0.423 | 0.198", "0.80 | 3.28 | 0.599 | 0.051", "1.00 | 4.10 | (0.692) | 0.000", "1.33 | 5.47 | (0.838) | 0.157", "1.65 | 6.76 | (1.275) | 0.608", "1.98 | 8.10 | (2.048) | 1.401", "2.32 | 9.53 | (3.227) | 2.602"]}, "host_crystal": {"primitive_cell_Å": ["5.1534 0.0000 -0.0098", "0.0000 5.2249 0.0000", "-0.8617 0.0000 5.2606"], "supercell_matrix": [[-1, -2, -1], [1, -2, 1], [-2, 1, 1]], "nearest_image_Å": 12.5, "means_over_directions_in_r²SCAN": {"optical_permittivity": 4.86, "static_permittivity": 20.1, "mean_longitudinal_optical_phonon_meV": 87}, "masses_of_one_band_and_valley_in_HSE06": {"electron": {"density_of_states": 3.1, "harmonic_mean": 1.4}, "hole": {"density_of_states": 3.3, "harmonic_mean": 2.6}}}, "notes_on_the_results": {"notes_with_values_in_HSE06_unless_they_name_another_method": ["In the search for starts Ru_Zr(+2) had another spin within 0.1 eV, so its spin is undecided.", "At the other charge's structure Ru_Zr(+1) has a lower electronic state than the one whose values are given: by 0.29 eV in HSE06 (net spin 1 μB), 0.09 eV in DD-r²SCAN (net spin 1 μB), 0.30 eV in HISS (net spin 1 μB) and 0.12 eV in r²SCAN (net spin 1 μB).", "When the lowest Ru_Zr(+1) was given a hole, it relaxed to a state 0.14 eV above the lowest Ru_Zr(+2).", "In r²SCAN the carrier changes its orbital on the defect between the minima. The curves keep to one orbital, so barriers beyond that change are less sure.", "With no defect, this host traps two holes in HSE06 as an O–O bond, and this level is little deeper than that, if at all. "]}, "run_times": ["HSE06 relaxation and search for lower electronic states in our DFT code, 4 runs (144 atoms): 27 to 54 s each on one H200.", "HSE06 in our DFT code: both charges' relaxations, the points of both curves, and the searches for lower electronic states (144 atoms): 352 s on one H200.", "HSE06 relaxation of the perfect supercell, and band edges in the primitive cell, in our DFT code (144 atoms): 16 s on one H200.", "HSE06 electron–phonon couplings with the band edges in our DFT code (144 atoms): 89 s on one H200.", "DD-r²SCAN in our DFT code: both charges' relaxations, the points of both curves, and the searches for lower electronic states (144 atoms): 330 s on one H200.", "DD-r²SCAN relaxation of the perfect supercell, and band edges in the primitive cell, in our DFT code (144 atoms): 24 s on one H200.", "HISS in our DFT code: both charges' relaxations, the points of both curves, and the searches for lower electronic states (144 atoms): 372 s on one H200.", "HISS relaxation of the perfect supercell, and band edges in the primitive cell, in our DFT code (144 atoms): 33 s on one H200.", "r²SCAN in our DFT code: both charges' relaxations, the points of both curves, and the searches for lower electronic states (144 atoms): 1,062 s on 32 vCPUs (AMD EPYC).", "r²SCAN relaxation of the perfect supercell, and band edges in the primitive cell, in our DFT code (144 atoms): 12 s on 32 vCPUs (AMD EPYC)."]}